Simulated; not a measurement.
{"title": "First ligand exchange, on hydroxylated monoclinic HfO₂(-111), with 2.3 terminal OH and 2.3 bridging OH per nm²: AlMe₂Cl monomer binds at O–H and loses Me as CH₄", "sort": "first ligand exchange", "process": "Steps of this sort occur in a precursor's half-cycle of atomic layer deposition. These molecules and this surface are one of many combinations that were calculated for comparison, and need not be a working process.", "equation": "O–H* + AlMe₂Cl → O–AlMeCl* + CH₄", "notation": "A star marks what is bound to the surface. Me is methyl. AlMe₂Cl arrives as a monomer. Such compounds can form dimers or chains, and the energies leave out what it takes to part those.", "surface": "hydroxylated monoclinic HfO₂(-111), with 2.3 terminal OH and 2.3 bridging OH per nm²", "molecules": ["AlMe₂Cl, chlorodimethylaluminium (DMAC)", "CH₄, methane"], "series": [{"series": "on several surfaces: AlMe₂Cl monomer binds at X–H and loses Me as CH₄", "what_changes": "the surface", "here": "hydroxylated monoclinic HfO₂(-111), with 2.3 terminal OH and 2.3 bridging OH per nm²"}, {"series": "on hydroxylated monoclinic HfO₂(-111), with 2.3 terminal OH and 2.3 bridging OH per nm²: a precursor of Al binds at O–H and loses Me as CH₄", "what_changes": "the rest of the precursor", "here": "AlMe₂Cl monomer"}], "method": {"slab": "The slab was cut from the bulk crystal, with 3 trilayers, of which the lowest is held. Water was split on it, at places that were sought with the learned potential PET-MAD and ranked in r²SCAN+rVV10. Its back has the same ending, which is held too. The cell has r²SCAN+rVV10's own lattice constants. A terminal OH can lean over to bridge two Hf at almost no change of energy, so an adsorbate can move it. On the like face of ZrO₂ every OH is bridging. For this record DFT relaxed all but the 45 held atoms of the slab's 126 (Hf₃₆H₁₂O₇₈), in a periodic cell of 11.87 by 12.09 Å at 114° (1.31 nm²) that is 27.5 Å high. Any DFT that went into making the slab beforehand, as for its lattice constants, was done in our DFT code, another plane-wave PAW code.", "dft": "Plane-wave PAW DFT in VASP 6.6.1, with a cutoff of 500 eV, the Γ point alone, Gaussian smearing of 0.01 eV and a dipole correction. Each gas is one molecule in a box, at the same cutoff. The PAW datasets are VASP's Al, C_GW_new, Cl_h, H_GW, Hf_sv_GW and O_GW_new, whose projectors are applied in real space on slabs. Structures were converged on r²SCAN+rVV10's own forces, to 0.03 eV/Å unless a doubt says otherwise, by our optimiser, in which a learned potential only chooses the next point. Each energy is then a single point from a fresh start, with its total moment held at a whole number. Where a closed shell on a slab had orbitals that polarise easily, or a narrow gap, a start with opposed moments was tried too, and a triplet if that won, if the gap was narrow or, in r²SCAN+rVV10, if one atom had filled and empty levels close together. A molecule with a small gap was tried at other total moments. Other methods began from r²SCAN+rVV10's moments, and on a slab kept an open shell's total. The lowest state is given, and that search can miss a lower one. The values in HSE06-D3(BJ), rev-vdW-DF2 and RPBE are such single points on r²SCAN+rVV10's structures, and not those methods' own minima or saddles. RPBE has no dispersion term, so can put a state that dispersion binds, as it does a large adsorbed molecule, far too high. Short launches in RPBE start each run, seed its spins, and print the charges of r²SCAN+rVV10's orbitals, which they then hold still. Their energies and forces, of which VASP can warn, aren't used.", "search": "Paths were searched with the potential PET-MAD (PET-MAD-S 1.6, learned from r²SCAN without spin), with D3(BJ) added. From 26 choices of reacting atoms it relaxed 218 poses with the bonds half made, tried to climb from 32 of them to saddles, and drove the bonds from 20 other starts, and found 41 paths, repeats included. The choices were of these sorts: at an OH bonded to one Hf, with that group's own hydrogen; at an OH bonded to two Hf, with that group's own hydrogen; at an OH bonded to two Hf, with the proton of a neighbour, an OH bonded to one Hf; at an OH bonded to one Hf, with the proton of a neighbour, an OH bonded to two Hf; at an O atom bonded to three Hf, with the proton of a neighbour, an OH bonded to two Hf; at an O atom bonded to three Hf, with the proton of a neighbour, an OH bonded to one Hf; at an OH bonded to one Hf, with that group's own hydrogen, from a start that also touches an O atom bonded to three Hf; at an OH bonded to two Hf, with that group's own hydrogen, from a start that also touches an OH bonded to one Hf; and 2 more. A second learned potential made 192 further searches for saddles and relaxed 200 poses of the adsorbed gas. The path that is given began as the second potential's proposal. 8 of the lowest paths were then tried in DFT. The record gives one that runs downhill from the gas if there is one, and otherwise the lowest, preferring those without side reactions. Each saddle has a negative curvature in DFT, and was followed down on both sides. A lower path, or another reaction altogether, may exist. Any barrier between the gas and the path's start wasn't searched for in DFT.", "zero_point_terms": "They are harmonic, from the vibrations of 16 atoms at and around the reacting bonds, with all the others held. Each is for r²SCAN+rVV10's own states, and needn't suit a method whose value is between others. DFT's are from central differences of 0.03 Å, which soften the turning of an X–H, so that a free H₂'s or HF's reads up to about 200i cm⁻¹. "}, "known_errors": ["This sort of step missed our check against measurements. Against 4 measured apparent activation energies, of silanes with silica's OH and of water with Al–CH₃, with zero-point terms added, r²SCAN+rVV10 was off by 0.27 eV on average (31% of their mean size), and too low in 2. On the same structures the error was 0.26 eV (30%) in HSE06-D3(BJ), 0.28 eV (33%) in rev-vdW-DF2, 0.48 eV (56%) in RPBE. Of 5 differences over 0.3 eV between those cases, r²SCAN+rVV10 had the right sign in 3, and was off by 0.45 eV (55%) on average. One reference was measured in supercritical CO₂, and one is our slope through two measured rates. No barrier of a metal precursor, or on a nitride, was checked. As a rough test of energies, one molecule's ligand exchanges in r²SCAN+rVV10 released this share of a whole cycle's measured heat, which includes the film's condensation: 72% for Al₂O₃. These checks, and any counts of repeated searches, are from calculations in our DFT code, another code. On our DFT code's structures for 81 cases, VASP's barriers and energies differed from that code's by a mean 0.016 eV in r²SCAN+rVV10 (1.4% of their mean size), by 0.009 eV or less in HSE06-D3(BJ) and RPBE (under 1%), and by 0.031 eV in rev-vdW-DF2 (3%). In the 38 quickest of 64 cases that were repeated whole, r²SCAN+rVV10's values differed by a median 0.013 eV (1%). But three of those searches ended with another path or site, and had values up to fourfold, or 1.5 eV, apart.", "In 97 random steps of this kind, searched with one potential, a second search with twice the tries found a path more than 0.1 eV lower, or one with no barrier, in 16, where barriers averaged 0.9 eV. Three slower ones hadn't ended, and neither search can find a mechanism that wasn't among its routes.", "In our DFT code, a finer k-mesh moved barriers and reaction energies by under 0.01 eV on average (under 1%), and by 0.17 eV at most.", "Energies are electronic ones, extrapolated to no smearing, with no zero-point, thermal or entropy terms and no spin–orbit coupling. They hold for this slab and coverage, and the slab's size wasn't varied for this case."], "reacting_bonds": {"site_and_mechanism": "at an O atom bonded to three Hf, with the proton of a neighbour, an OH bonded to one Hf", "bonds_to_form": ["H124–C132", "Al127–O109"], "bonds_to_break": ["O121–H124", "Al127–C132"]}, "outcome": "One saddle was found on the path.", "values": [{"quantity": "barrier", "definition": "The energy of the saddle less that of the adsorbed complex. The path itself starts 0.03 eV above the latter, and no barrier between those two was calculated.", "eV": {"r²SCAN+rVV10": 0.66, "HSE06-D3(BJ)": 0.69, "rev-vdW-DF2": 0.62, "RPBE": 0.64}, "agreement": "The slab's 3 methods with dispersion span 0.07 eV, or 11% of r²SCAN+rVV10's value.", "zero_point_term_to_add_eV": {"r²SCAN+rVV10": -0.13}}, {"quantity": "saddle's energy from the gas", "definition": "The energy of the saddle less that of the reactants apart. It's negative where the saddle lies below the gas's level.", "eV": {"r²SCAN+rVV10": -2.0, "HSE06-D3(BJ)": -2.02, "rev-vdW-DF2": -1.58, "RPBE": -0.13}, "agreement": "The slab's 3 methods with dispersion agree on the sign, and span 0.44 eV, or 22% of r²SCAN+rVV10's value. RPBE, without dispersion, has the same sign as r²SCAN+rVV10.", "zero_point_term_to_add_eV": {"r²SCAN+rVV10": -0.02}}, {"quantity": "reverse barrier", "definition": "The energy of the saddle less that of the path's end.", "eV": {"r²SCAN+rVV10": 1.64, "HSE06-D3(BJ)": 1.69, "rev-vdW-DF2": 1.68, "RPBE": 2.04}, "agreement": "The slab's 3 methods with dispersion span 0.05 eV, or 3% of r²SCAN+rVV10's value.", "zero_point_term_to_add_eV": {"r²SCAN+rVV10": -0.09}}, {"quantity": "adsorption energy", "definition": "The energy of the adsorbed complex less that of the reactants apart. It's negative where the gas binds, before it reacts. Only places near the reacting sites were searched.", "eV": {"r²SCAN+rVV10": -2.66, "HSE06-D3(BJ)": -2.7, "rev-vdW-DF2": -2.2, "RPBE": -0.77}, "agreement": "The slab's 3 methods with dispersion agree on the sign, and span 0.50 eV, or 19% of r²SCAN+rVV10's value. RPBE, without dispersion, has the same sign as r²SCAN+rVV10.", "zero_point_term_to_add_eV": {"r²SCAN+rVV10": 0.11}}, {"quantity": "reaction energy", "definition": "The energy of the products apart less that of the reactants apart. It's negative where the step releases energy. The surface after was relaxed from this path's end, and may not be in its lowest form.", "eV": {"r²SCAN+rVV10": -3.52, "HSE06-D3(BJ)": -3.57, "rev-vdW-DF2": -3.17, "RPBE": -2.25}, "agreement": "The slab's 3 methods with dispersion agree on the sign, and span 0.40 eV, or 11% of r²SCAN+rVV10's value. RPBE, without dispersion, has the same sign as r²SCAN+rVV10.", "zero_point_term_to_add_eV": {"r²SCAN+rVV10": 0.04}}, {"quantity": "reaction energy to the lowest product found", "definition": "The same equation's energy, to the lowest product of a separate search over sites and conformers, which a learned potential proposed and DFT relaxed. No path to that product was calculated. This case's series take this value. Its route or site, before it relaxed: at an OH bonded to two Hf, with the proton of a neighbour, an OH bonded to one Hf. In it O115 is bonded to Al127, Hf92 and Hf108; H118 is bonded to O121; O121 is bonded to H118, Al127 and Hf97; Al127 is bonded to O115, O121, C132 and Cl136.", "eV": {"r²SCAN+rVV10": -3.73, "HSE06-D3(BJ)": -3.74, "rev-vdW-DF2": -3.42, "RPBE": -2.73}, "agreement": "The slab's 3 methods with dispersion agree on the sign, and span 0.32 eV, or 9% of r²SCAN+rVV10's value. RPBE, without dispersion, has the same sign as r²SCAN+rVV10."}, {"quantity": "reaction energy before anything leaves", "definition": "The energy of the path's end less that of the reactants apart.", "eV": {"r²SCAN+rVV10": -3.65, "HSE06-D3(BJ)": -3.7, "rev-vdW-DF2": -3.26, "RPBE": -2.17}, "agreement": "The slab's 3 methods with dispersion agree on the sign, and span 0.44 eV, or 12% of r²SCAN+rVV10's value. RPBE, without dispersion, has the same sign as r²SCAN+rVV10.", "zero_point_term_to_add_eV": {"r²SCAN+rVV10": 0.07}}, {"quantity": "desorption energy of what leaves", "definition": "The energy of the products apart less that of the path's end. It includes the surface's relaxation afterwards, and no barrier to it was searched for.", "eV": {"r²SCAN+rVV10": 0.12, "HSE06-D3(BJ)": 0.14, "rev-vdW-DF2": 0.09, "RPBE": -0.08}, "agreement": "The slab's 3 methods with dispersion agree on the sign, and span 0.05 eV, or 42% of r²SCAN+rVV10's value. RPBE, without dispersion, has the opposite sign to r²SCAN+rVV10.", "zero_point_term_to_add_eV": {"r²SCAN+rVV10": -0.03}}], "rate_constants": {"about": "log₁₀ of rates in s⁻¹ over one saddle at one site, by harmonic transition-state theory. Each takes its method's energies, and r²SCAN+rVV10's quantum vibrations of the atoms that the zero-point terms cover, with those under 50 cm⁻¹ raised to that. The spread is that of the methods with dispersion. It isn't the whole error, since tunnelling, other paths, anharmonic motion and the other atoms' entropy are left out. None is given where a barrier is too low for the theory, or from a molecule that the method binds by under 3kT. They haven't been checked against measurements, and aren't rates of growth or etching.", "tables": [{"of": "From the adsorbed complex over the saddle. The molecule can desorb instead, so this doesn't rank gases by how readily they react.", "rates": [{"celsius": 100, "log10_per_second": {"r²SCAN+rVV10": 5.8, "HSE06-D3(BJ)": 5.4, "rev-vdW-DF2": 6.3, "RPBE": 6.0}, "spread_in_decades": 0.9}, {"celsius": 200, "log10_per_second": {"r²SCAN+rVV10": 7.4, "HSE06-D3(BJ)": 7.0, "rev-vdW-DF2": 7.8, "RPBE": 7.5}, "spread_in_decades": 0.8}, {"celsius": 300, "log10_per_second": {"r²SCAN+rVV10": 8.4, "HSE06-D3(BJ)": 8.1, "rev-vdW-DF2": 8.7, "RPBE": 8.5}, "spread_in_decades": 0.6}, {"celsius": 400, "log10_per_second": {"r²SCAN+rVV10": 9.1, "HSE06-D3(BJ)": 8.9, "rev-vdW-DF2": 9.4, "RPBE": 9.2}, "spread_in_decades": 0.5}]}, {"of": "Backwards from the path's end over the saddle. The molecule can desorb instead, so this doesn't rank gases by how readily they react.", "rates": [{"celsius": 100, "log10_per_second": {"r²SCAN+rVV10": null, "HSE06-D3(BJ)": -11.2, "rev-vdW-DF2": null, "RPBE": null}}]}]}, "notes": ["HSE06-D3(BJ)'s exact exchange is on VASP's coarser grid (PRECFOCK = Fast). "], "states": {"about": "All of these are r²SCAN+rVV10's, unless a key names another method. An atom's number is its place in the cell, and a bonded neighbour is any atom within about 1.3 times the sum of the covalent radii, which at a saddle can be a mere contact. Energies count from the surface before the step, with any arriving gas far away. An imaginary wavenumber is from DFT's curvature along a direction that the optimiser's model gave, so its size is roughly a lower limit. Stiff vibrations are the harmonic ones above 1300 cm⁻¹, of the atoms around the reacting bonds alone. A slab's gap and edges are those of the whole thin slab at its k-points, surface states and underside included, so they aren't the material's own. Where a molecule has no bound empty level, its LUMO is a state of its box. The dipole is the whole cell's, and is positive where its positive end is on top. Bader's charges are from VASP's smooth valence density, in basins that critic2 found, and in tests lay up to 0.23 e from those of our DFT code (about 6% of Si's, and 10% of H's). ", "in_order": [{"state": "the surface before the step", "is": "a minimum", "lengths_Å": {"O121–H124": 0.96}, "stiff_vibrations_per_cm": [3812], "bonded_neighbours_Å": {"O109": "Hf107 2.16, Hf100 2.16, Hf97 2.19", "O121": "H124 0.96, Hf97 2.04", "H124": "O121 0.96"}, "bader_charges_e": {"O109": -1.35, "O121": -1.29, "H124": 0.61}, "gap_eV": {"r²SCAN+rVV10": 4.84, "HSE06-D3(BJ)": 5.93}, "band_edges_from_the_vacuum_eV": {"r²SCAN+rVV10": {"highest_filled": -7.02, "lowest_empty": -2.18}, "HSE06-D3(BJ)": {"highest_filled": -7.75, "lowest_empty": -1.82}}, "dipole_e_Å": 0.01}, {"state": "the arriving gas", "is": "a molecule of AlC₂H₆Cl", "lengths_Å": {"Al127–C132": 1.94}, "bonded_neighbours_Å": {"Al127": "C132 1.94, C128 1.94, Cl136 2.11", "C132": "H133 1.09, H135 1.09, H134 1.10, Al127 1.94"}, "bader_charges_e": {"Al127": 2.27, "C132": -0.66}, "homo_lumo_gap_eV": {"r²SCAN+rVV10": 5.8, "HSE06-D3(BJ)": 6.48}}, {"state": "the adsorbed complex", "is": "a minimum off the path, the lowest that was found with the gas whole, which may lie at another site", "energy_eV": -2.66, "lengths_Å": {"Al127–C132": 1.99, "Al127–O121": 1.87, "Al127–O109": 1.94}, "bonded_neighbours_Å": {"O109": "Al127 1.94, Hf97 2.22, Hf107 2.23, Hf100 2.26", "O121": "H124 0.96, Al127 1.87, Hf97 2.13", "Al127": "O121 1.87, O109 1.94, C132 1.99, C128 2.11, Cl136 2.32", "C132": "H134 1.10, H135 1.10, H133 1.10, Al127 1.99"}, "bader_charges_e": {"O109": -1.46, "O121": -1.41, "Al127": 2.4, "C132": -0.56, "sum over the atoms from the gas": 0.2}, "gap_eV": {"r²SCAN+rVV10": 3.68, "HSE06-D3(BJ)": 4.63}, "dipole_e_Å": -0.2, "other_bonds_since_the_reactants": "Hf100–Cl136, Hf107–C128, Hf107–H129 and O121–Al127 formed"}, {"state": "the path's start", "is": "a minimum", "energy_eV": -2.62, "lengths_Å": {"H124–C132": 2.7, "Al127–O109": 1.96, "O121–H124": 0.96, "Al127–C132": 1.99}, "other_bonds_since_the_reactants": "Hf100–C128, Hf100–H130, Hf107–Cl136 and O121–Al127 formed"}, {"state": "the saddle", "is": "a saddle", "energy_eV": -2.0, "lengths_Å": {"H124–C132": 1.53, "Al127–O109": 1.89, "O121–H124": 1.14, "Al127–C132": 2.17}, "angles_deg": {"O121–H124–C132": 154, "Al127–C132–H124": 55, "C132–Al127–O109": 164}, "imaginary_wavenumber_per_cm": 1014, "bonded_neighbours_Å": {"O109": "Al127 1.89, Hf100 2.21, Hf107 2.25, Hf97 2.26", "O121": "H124 1.14, Al127 1.85, Hf97 2.07", "H124": "O121 1.14, Al127 1.81", "Al127": "H124 1.81, O121 1.85, O109 1.89, C128 1.99, C132 2.17, Cl136 2.28", "C132": "H135 1.10, H133 1.10, H134 1.10, Al127 2.17"}, "bader_charges_e": {"O109": -1.47, "O121": -1.43, "H124": 0.52, "Al127": 2.41, "C132": -0.58}, "gap_eV": {"r²SCAN+rVV10": 3.98, "HSE06-D3(BJ)": 4.91}, "dipole_e_Å": -0.11, "other_bonds_since_the_reactants": "Hf100–C128, Hf107–Cl136 and O121–Al127 formed"}, {"state": "the path's end", "is": "a minimum", "energy_eV": -3.65, "lengths_Å": {"H124–C132": 1.09, "Al127–O109": 1.82, "O121–H124": 2.62, "Al127–C132": 3.49}, "bonded_neighbours_Å": {"O109": "Al127 1.82, Hf100 2.18, Hf107 2.26, Hf97 2.36", "O121": "Al127 1.74, Hf97 1.99", "H124": "C132 1.09", "Al127": "O121 1.74, O109 1.82, C128 1.95, Cl136 2.22", "C132": "H133 1.09, H135 1.09, H134 1.09, H124 1.09"}, "bader_charges_e": {"O109": -1.49, "O121": -1.43, "H124": 0.0, "Al127": 2.38, "C132": 0.06}, "gap_eV": {"r²SCAN+rVV10": 4.83, "HSE06-D3(BJ)": 5.88}, "dipole_e_Å": -0.08, "other_bonds_since_the_reactants": "Hf107–Cl136 and O121–Al127 formed"}, {"state": "the surface after the step", "is": "a minimum", "lengths_Å": {"Al127–O109": 1.82}, "stiff_vibrations_per_cm": [1421, 1445, 2970, 3047, 3095], "bonded_neighbours_Å": {"O109": "Al127 1.82, Hf100 2.17, Hf107 2.27, Hf97 2.37", "O121": "Al127 1.74, Hf97 1.99", "Al127": "O121 1.74, O109 1.82, C128 1.95, Cl136 2.22"}, "bader_charges_e": {"O109": -1.49, "O121": -1.43, "Al127": 2.38}, "gap_eV": {"r²SCAN+rVV10": 4.83, "HSE06-D3(BJ)": 5.87}, "band_edges_from_the_vacuum_eV": {"r²SCAN+rVV10": {"highest_filled": -7.16, "lowest_empty": -2.33}, "HSE06-D3(BJ)": {"highest_filled": -7.83, "lowest_empty": -1.96}}, "dipole_e_Å": -0.1, "other_bonds_since_the_reactants": "Hf107–Cl136 and O121–Al127 formed"}, {"state": "the leaving gas", "is": "a molecule of CH₄", "lengths_Å": {"H124–C132": 1.09}, "bonded_neighbours_Å": {"H124": "C132 1.09", "C132": "H124 1.09, H135 1.09, H134 1.09, H133 1.09"}, "bader_charges_e": {"H124": -0.01, "C132": 0.03}, "homo_lumo_gap_eV": {"r²SCAN+rVV10": 9.68, "HSE06-D3(BJ)": 10.16}}]}, "structures": {"about": "Positions in Å of the reacting groups and the atoms that hold them, with the vacuum along +z. The slab is periodic in its plane, so two bonded atoms may be printed a cell apart. The minima and saddles are r²SCAN+rVV10's.", "the path's start": "Hf97 -3.63 9.32 14.71; Hf100 -1.12 6.84 14.93; Hf107 -0.60 10.92 15.17; O109 -1.62 8.92 15.52; O121 -3.71 8.74 16.78; H124 -4.37 8.99 17.44; Al127 -1.96 8.62 17.43; C128 -0.85 6.90 17.48; H129 -0.12 7.38 18.15; H130 -0.18 6.22 16.94; H131 -1.46 6.24 18.11; C132 -2.50 8.57 19.35; H133 -3.15 9.41 19.63; H134 -1.64 8.61 20.02; H135 -3.04 7.65 19.60; Cl136 -1.20 10.84 17.66", "the saddle": "Hf97 -3.66 9.31 14.74; Hf100 -1.10 6.83 14.87; Hf107 -0.60 10.91 15.15; O109 -1.56 8.90 15.47; O121 -3.76 8.69 16.72; H124 -3.72 8.74 17.86; Al127 -2.00 8.64 17.29; C128 -0.93 6.99 17.64; H129 -0.25 7.40 18.40; H130 -0.22 6.41 17.04; H131 -1.56 6.26 18.16; C132 -3.02 8.63 19.21; H133 -3.62 9.44 19.62; H134 -2.05 8.72 19.71; H135 -3.45 7.68 19.56; Cl136 -1.27 10.76 17.69", "the path's end": "Hf97 -3.69 9.29 14.79; Hf100 -1.08 6.81 14.79; Hf107 -0.59 10.90 15.15; O109 -1.47 8.84 15.47; O121 -3.73 8.77 16.70; H124 -4.20 8.75 19.28; Al127 -2.06 8.71 17.18; C128 -1.26 7.16 18.06; H129 -0.81 7.47 19.02; H130 -0.42 6.69 17.52; H131 -1.99 6.38 18.27; C132 -3.72 8.60 20.25; H133 -4.41 8.88 21.05; H134 -2.83 9.21 20.32; H135 -3.45 7.55 20.37; Cl136 -1.41 10.75 17.75"}, "run_times": ["search for the step's paths with the learned potential PET-MAD and D3(BJ) (136 atoms): 5,610 s on 16 vCPUs (Intel Xeon).", "first guesses at the step's saddles with the learned potential PET-MAD and D3(BJ) (136 atoms): 416 s on 16 vCPUs (Intel Xeon).", "searches for saddles and their ends with a learned potential, and not DFT, 3 runs (136 atoms): 42 to 194 s each on one shared H100.", "turning groups about their bonds, with no energies: 3 s on 4 vCPUs (AMD EPYC).", "relaxations with a learned potential, and not DFT, 2 runs (131 to 136 atoms): 39 to 48 s each on one shared H100.", "checks of the proposed structures with the learned potential PET-MAD and D3(BJ), 2 runs (136 atoms): 48 to 921 s each on 8 vCPUs (AMD EPYC).", "r²SCAN+rVV10 relaxation in VASP, with the learned potential PET-MAD choosing the steps (126 atoms): 1,140 s on 16 vCPUs (Intel Xeon).", "r²SCAN+rVV10 single point in VASP, after a rough start in RPBE, 15 runs (126 to 136 atoms): 393 to 1,333 s each on 32 vCPUs (AMD EPYC, Intel Xeon).", "r²SCAN+rVV10 relaxation of a molecule in VASP, with the learned potential PET-MAD choosing the steps, 3 runs (5 to 10 atoms): 101 to 507 s each on 8 vCPUs (AMD EPYC, Intel Xeon).", "r²SCAN+rVV10 single point of a molecule in VASP, after a rough start in RPBE, 3 runs (5 to 10 atoms): 96 to 121 s each on 8 vCPUs (AMD EPYC, Intel Xeon).", "r²SCAN+rVV10 search for saddles and their ends in VASP, with the learned potential PET-MAD choosing the steps (136 atoms): 16,405 s on 32 vCPUs (Intel Xeon).", "r²SCAN+rVV10 relaxation in VASP, with the learned potential PET-MAD choosing the steps, 11 runs (126 to 136 atoms): 634 to 3,008 s each on 32 vCPUs (AMD EPYC, Intel Xeon).", "search for the lowest product with the learned potential PET-MAD and D3(BJ) (136 atoms): 690 s on 16 vCPUs (AMD EPYC).", "rev-vdW-DF2 single point in VASP, after a rough start in RPBE, 6 runs (126 to 136 atoms): 353 to 922 s each on 16 vCPUs (AMD EPYC, Intel Xeon).", "RPBE single point in VASP, after a rough start in RPBE, 6 runs (126 to 136 atoms): 338 to 862 s each on 16 vCPUs (AMD EPYC, Intel Xeon).", "HSE06-D3(BJ) single point in VASP, after a rough start in RPBE, 6 runs (126 to 136 atoms): 1,432 to 2,696 s each on 32 vCPUs (AMD EPYC, Intel Xeon).", "rev-vdW-DF2 single point of a molecule in VASP, after a rough start in RPBE, 2 runs (5 to 10 atoms): 40 to 64 s each on 8 vCPUs (AMD EPYC).", "RPBE single point of a molecule in VASP, after a rough start in RPBE, 2 runs (5 to 10 atoms): 18 to 69 s each on 8 vCPUs (AMD EPYC, Intel Xeon).", "HSE06-D3(BJ) single point of a molecule in VASP, after a rough start in RPBE, 2 runs (5 to 10 atoms): 32 to 46 s each on 8 vCPUs (AMD EPYC).", "r²SCAN+rVV10 force constants by finite differences in VASP, 5 runs (126 to 136 atoms): 5,380 to 13,421 s each on 32 vCPUs (AMD EPYC).", "r²SCAN+rVV10 force constants by finite differences in VASP, 2 runs (5 to 10 atoms): 614 to 2,296 s each on 8 vCPUs (AMD EPYC, Intel Xeon)."]}